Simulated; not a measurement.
{"formula": "Y3Mg4Ag", "space_group": "P4/mmm", "property": "orbital make-up of the electronic states", "method": {"name": "r²SCAN, with Löwdin's projections of the states", "program": "our DFT code", "known_error": "In our tests on 61 crystals, our DFT code and VASP agreed within 0.05 eV on a centre and 1 point on a share nine times in ten, but another choice of orbitals often changes a share by 10 to 60% of itself, and typically moves a centre by 0.1 eV, or by 0.3 for an early metal's d and 0.7 for a metal's p."}, "notes": ["Our DFT code projects the states on free atoms' orbitals, made orthogonal by Löwdin's method, and our own script averages over energy, so counts and shares are approximate.", "A shell's centre is the mean energy of the middle 80% of its filled states, over all its element's atoms, and its marks are the means around their 10% and 90% points. Its count includes its share of the bonds, so a formally empty shell has one too.", "Energies are from the Fermi level, and states are counted down to −12 eV, or −17 for Y 4d. A shell may have gaps between its marks, so its centre is a mean and needn't be a level. Weight in a distant band can pull a mark far out, and the centre too.", "Densities of states are of both spins, and are converged to about 5%, except beside narrow peaks and in dips. Those at the Fermi level are averaged over about 0.1 eV, so beside a steep edge they take in its tail.", "The rest of the states lies in shells that aren't named, such as most elements' outer s, or in no orbital, as between the atoms. Most metals' empty p shells aren't projected on, so their neighbours' counts and shares take in part of that weight.", "The d shell of Y is wide enough to take in part of the neighbours' states, so its weight in the filled states and at the Fermi level can be too high."], "caution": "The crystal's structure or ground state is in some doubt; see the notes after the results.", "values": {"filled_shells": {"Y 4d": {"electrons_per_atom": 2.5, "centre_eV": -1.09, "lower_mark_eV": -2.8, "upper_mark_eV": -0.2}, "Ag 4d": {"electrons_per_atom": 9.9, "centre_eV": -4.97, "lower_mark_eV": -5.3, "upper_mark_eV": -4.5}}, "states_at_the_fermi_level_per_eV_per_atom": 0.7, "mean_states_per_eV_per_atom_in_ranges_from_the_fermi_level": {"−1.5 to 0 eV": 0.7, "−0.3 to 0 eV": 0.93, "0 to 0.3 eV": 0.62, "0 to 1.5 eV": 0.7}, "shares_at_the_fermi_level_percent": {"Y 4d": 67, "the rest": 32}, "states_at_the_fermi_level_per_eV_per_atom_of_its_element": {"Y 4d": 1.26, "Ag 4d": 0.026}}, "structure": {"cell": {"a": 3.635, "c": 15.277}, "sites": [["Y", "1a", 0, 0, 0], ["Y", "2g", 0, 0, 0.2629], ["Mg", "2h", 0.5, 0.5, 0.1319], ["Mg", "2h", 0.5, 0.5, 0.4023], ["Ag", "1b", 0, 0, 0.5]], "relaxed_in": "r²SCAN", "starting_structure": "a calculated one from the Alexandria database"}, "ground_state": {"method": "r²SCAN", "program": "our DFT code", "energy_above_hull_meV_per_atom": 73, "magnetic_order": "ferromagnetic", "kind_of_order_is_decided_in_this_method": false}, "notes_on_the_results": {"notes": ["Within 1.5 eV of the Fermi level the density of states, per eV and atom and averaged over about 0.1 eV, is highest (0.99) at −0.20 eV. It stays above half of that from −1.53 to +0.33 eV, which reaches beyond those 1.5 eV. Within 1.5 eV of the Fermi level it is lowest (0.42) at +0.40 eV.", "The remaining notes are on the crystal's structure and ground state.", "The magnetic order is undecided, since the lowest states are too close to rank with confidence. DFT often gives a metal weak moments that the real one lacks, so this one's may not be real."]}, "run_times": {"this_property": ["Our DFT code, r²SCAN single point with density of states (8 atoms, 300 k-points, 1,620-point k-mesh for the density of states, spin-polarised): 24 s on 16 vCPUs (AMD EPYC)."]}}